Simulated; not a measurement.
{"formula": "Ta2RuPtSn2", "space_group": "I-42d", "property": "point defect", "of": {"defect": "Ta vacancy"}, "method": {"name": "HSE06 supercell at one k-point, with the atoms held where r²SCAN left them after a search in PBEsol, and corrected for its size, with a higher spin's energy counted from its closed shell's by a second code", "program": "VASP 6.6.1, with our DFT code for the band gap and the permittivities, our DFT code for the energy of a higher spin against its closed shell, and pydefect 0.10.1 for the correction", "known_error": "This sort of defect wasn't checked systematically, but donors' levels deeper than 0.1 eV were 0.3 eV from measured ones on average, and anion vacancies' 0.5 eV. None of those checks against measurement had a state whose energy was counted from its closed shell's by a second code, as one is here."}, "notes": ["Charges from +3 to −3 were calculated, in a supercell of 60 atoms whose images lie 11.6 Å apart. There, at one mean-value k-point, away from Γ, VASP relaxed 19 defect structures with PBEsol, and then, with r²SCAN, the best at each charge that the defect held. A relaxation stops, often at its first step in the second functional, once it is predicted to gain under 4 meV more in the first or 8 meV in the second, and that gain is counted. One that runs out of steps may have up to 50 meV left. The size correction (after Kumagai and Oba) uses a static permittivity of 27 to 28 by axis.", "This method has missed carriers that trap themselves on low-spin Co in its oxides, so it may miss one on Pt and Ru here, and a level near a band edge may in truth be deeper.", "The remaining notes are on the crystal's structure and ground state.", "In an intermetallic compound, boride, carbide or silicide of a transition metal, the gap in r²SCAN can be too wide as well as too narrow."], "caution": "Some of these results are doubtful; see the notes after them.", "values": {"host_band_gap_eV": 1.44, "stable_charges": null, "transition_levels": [{"charges": "+1/0", "above_valence_band_eV": null, "below_conduction_band_eV": null}, {"charges": "0/-1", "above_valence_band_eV": null, "below_conduction_band_eV": null}, {"charges": "-1/-2", "above_valence_band_eV": 0.68, "below_conduction_band_eV": 0.77}, {"charges": "-2/-3", "above_valence_band_eV": 0.75, "below_conduction_band_eV": 0.7}]}, "structure": {"cell": {"a": 6.205, "c": 12.374}, "sites": [["Ta", "8d", 0.2424, 0.25, 0.125], ["Ru", "4a", 0, 0, 0], ["Pt", "4b", 0, 0, 0.5], ["Sn", "8d", 0.7547, 0.25, 0.125]], "relaxed_in": "r²SCAN", "starting_structure": "a calculated one from the Open Quantum Materials Database"}, "ground_state": {"method": "r²SCAN", "program": "our DFT code", "energy_above_hull_meV_per_atom": 0, "magnetic_order": "none"}, "notes_on_the_results": {"notes": ["VASP then ran HSE06 on five of the defect's structures and on the perfect cell, with the atoms held. Those are the states that were stable in r²SCAN or might become so, and the hybrid hasn't tested any other charge. The valence-band top is the perfect cell's highest level, moved by r²SCAN's step from its k-point to the true top, and the gap of 1.4 eV is HSE06's by our DFT code. These values leave out spin–orbit coupling, which narrows the ground state's gap by 0.05 eV.", "The study in r²SCAN has these doubts. A separate search, for the crystal's doping limits, found this defect lower, with a formation energy at the valence-band top of 6.12 eV at a charge of −4 and 7.16 eV at −5. So which charges are stable isn't settled, nor is any level or energy that this undercuts. The hybrid ran only on its structures, so a level beside a charge of −4 and −5 isn't settled here either.", "A carrier is widely spread in the hybrid. In so small a cell its exchange with itself and the size correction then make its level too deep, so that isn't settled. In our tests such acceptors came out 0.15 to 0.35 eV deeper than measured.", "As the Fermi level rises through the gap, the defect's charge seems to go from +1 to 0, then −1, then −2, then −3. (+1/0) isn't settled, and came out 0.43 eV above the valence-band top and 1.01 eV below the conduction-band bottom. (0/−1) isn't settled, and came out 0.51 eV above the valence-band top and 0.93 eV below the conduction-band bottom. (−1/−2) lies 0.68 eV above the valence-band top and 0.77 eV below the conduction-band bottom. (−2/−3) lies 0.75 eV above the valence-band top and 0.70 eV below the conduction-band bottom.", "Counting from the valence-band top, the study from r²SCAN's energies, in the same gap, has (+1/0) at 0.22 eV; (0/−1) at 0.32 eV; (−1/−2) at 0.74 eV; (−2/−3) at 0.85 eV.", "At a charge of +1, its 2 nearest Ru (at first 2.66 Å away) move about 0.05 Å inwards, its 2 nearest Pt (at first 2.71 Å away) move about 0.05 Å outwards, and its 6 nearest Sn (at first 3.03 to 3.18 Å away) move by under 0.05 Å on average. At a charge of 0, with one unpaired electron, its 2 nearest Ru (at first 2.66 Å away) move by under 0.05 Å on average, its 2 nearest Pt (at first 2.71 Å away) move about 0.1 Å outwards, and its 6 nearest Sn (at first 3.03 to 3.18 Å away) move by under 0.05 Å on average. At a charge of −1, its 2 nearest Ru (at first 2.66 Å away) move by under 0.05 Å on average, its 2 nearest Pt (at first 2.71 Å away) move about 0.15 Å outwards, and its 6 nearest Sn (at first 3.03 to 3.18 Å away) move about 0.05 Å inwards. At a charge of −2, with one unpaired electron and 41% of the atoms' spin on two Ru, its 2 nearest Ru (at first 2.66 Å away) move about 0.05 Å outwards, its 2 nearest Pt (at first 2.71 Å away) move about 0.15 Å outwards, and its 6 nearest Sn (at first 3.03 to 3.18 Å away) move about 0.05 Å inwards. At a charge of −3, with two unpaired electrons and 43% of the atoms' spin on two Ru, its 2 nearest Ru (at first 2.66 Å away) move about 0.1 Å outwards, its 2 nearest Pt (at first 2.71 Å away) move about 0.15 Å outwards, and its 6 nearest Sn (at first 3.03 to 3.18 Å away) move about 0.1 Å inwards.", "Where a closed shell's last filled and first empty orbitals lay close in energy and were at least partly localised, our DFT code relaxed it in r²SCAN both without spin and as a triplet. For the charge of −1, where they lay 0.24 eV apart, the triplet lies 0.37 eV higher than the closed shell once the spread carriers have moved with the band edges (0.12 eV higher before). So the spin at −1 is unsure in r²SCAN. For the charge of −3, where they lay 0.24 eV apart, the triplet was then relaxed in VASP too, and there it lies 0.02 eV higher than the closed shell. So the spin at −3 is unsure in r²SCAN. Our DFT code then ran HSE06 on both spins, each held at its own structure in r²SCAN. The higher spin's energy is VASP's for the closed shell plus our DFT code's difference, and its atoms' spins are our DFT code's, by Hirshfeld's partition. In HSE06 the triplet at −1 is 0.13 eV higher than the closed shell. That is too near for HSE06 to settle the spin. At the closed shell's structure instead, the triplet lies 0.15 eV higher than the closed shell. In HSE06 the triplet at −3 is 0.06 eV lower than the closed shell, and takes its place. That is too near for HSE06 to settle the spin. No state with opposed spins and no net moment was sought.", "At a charge of +1 and 0 a carrier has a wide orbital, which in so small a cell gains up to 0.11 eV too much by exchange with itself, so it may be bound that much less.", "Each charge's spin was chosen at a k-point that splits degenerate levels, and in PBEsol unless another came close there or a triplet was run as above, so a higher one may be the true one.", "The charge −2 is stable by only 0.03 eV, which is within this method's error, so it may not be stable at all."]}, "run_times": {"this_property": ["Our DFT code, r²SCAN single point (12 atoms, 36 k-points): 12 s on 4 vCPUs (Intel Xeon).", "Our DFT code, HSE06 single point with band energies (12 atoms, 75 k-points, bands at 4 k-points): 81 s on 16 vCPUs (AMD EPYC).", "Our DFT code, r²SCAN single point with band energies (12 atoms, 75 k-points, bands at 4 k-points): 10 s on 4 vCPUs (Intel Xeon).", "Our DFT code, r²SCAN DFPT Γ-point phonons, permittivity and Born charges with their ground state (12 atoms, 5×5×5 k-mesh, further k-points of its own for the field's response): 80 s on 16 vCPUs (AMD EPYC).", "pydefect, finite-size charge corrections, 36 runs: 1 to 4 s each on 4 vCPUs, summing to 78 s.", "Our DFT code, r²SCAN relaxation of a supercell's atoms, to compare its spins, 4 runs (59 atoms, 1 k-point): from 2.5 min (2 steps) to 10 min (spin-polarised, 2 steps) on 4 vCPUs (Intel Xeon), summing to 23 min.", "Our DFT code, HSE06 single point of a supercell, to compare its spins, 5 runs (59 atoms, 1 k-point): from 2.8 min to 56 min (spin-polarised) on 4 vCPUs (Intel Xeon), summing to 1.8 h.", "Its runs, timed or not, include those on the perfect crystal, and the semilocal search for the defect's structures."]}}